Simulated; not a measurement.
{"material": "amorphous SiO₂/largely crystalline HfO₂ with an oxide layer of 50% Li and 50% Sr", "family": "dipole layers between amorphous silica and largely crystalline hafnia", "design": {"dopant": "Sr", "codopant": "Li", "share": 50}, "added_cations_1e14_per_cm2": {"Li": 3.63, "Sr": 3.63}, "method": "Learned potentials made this structure. NEP89 quenched the two films, and PET-MAD relaxed them, and then, with every mass set to 25 u, melted the middle of the stack at 5000 K, held it at 3200 K for 4.5 ps, cooled it to 1400 K in 9 ps and then to 100 K, and relaxed it. r²SCAN at 500 eV (PAW, Γ point, dipole correction) then relaxed it for up to 12 steps, towards 0.12 eV/Å. Atoms tagged 0 stayed where the potentials put them, and those tagged 2 moved as one body. The undoped stacks' and crystalline oxides' values were calculated beforehand in the DFT code, with the same PAW files. A threshold shift is the vacuum step of a blank, which is the same stack with a layer of HfO₂, less this stack's.", "check_against_measurements": "This method missed its check: for six elements, differences between mean shifts were 0.32 V off, where 0.25 was allowed and predicting no change gives 0.44. That supports a large change's direction, and not its size. The other quantities are unchecked. No measured shift was compared for Li. Measured with Sr alone, in other stacks: the most negative of five caps of unknown dose (Kirsch et al., Applied Physics Letters, 2008), whose shifts were 0.25 to 0.6 V in size (Sivasubramani et al., VLSI Symposium 2007).", "limits": "There is no silicon channel, gate metal or fixed charge, and the layer was put at the interface by hand. The potentials have no explicit long-range electrostatics. PET-MAD's energies favour large dipoles more than r²SCAN's do, so it probably exaggerates differences between layers. The slab's free faces can set its gap. The melt's height is fixed by an assumed volume for each oxide, which the added thickness mostly repeats.", "note": "This is one small glass. Its step scatters from glass to glass by 0.6 to 1.2 V, depending on the layer, so only the mean of many is a prediction. A state's shares are as the DFT code divides it among the atoms, and another division would give other shares.", "zero_of_the_shifts": "The blank only adds HfO₂ to HfO₂, which should shift nothing, yet its vacuum step lies 0.26 ± 0.05 V from that of the stack with no layer, for an unknown cause. So the zero of these shifts is unsure by about that much, and those from the blank were mostly more negative than the measured ones.", "threshold_shift_of_all_cells_V": {"mean": -0.884, "standard_error": 0.082, "cells": 128, "mean_from_the_stack_with_no_layer": -0.619}, "r2SCAN": {"vacuum_step_hafnia_less_silica_eV": 0.569, "slab_gap_eV": 3.524, "highest_filled_state_shares": {"Si": 0.0, "O": 0.96, "Hf": 0.04, "Li": 0.0, "Sr": 0.0}, "lowest_empty_state_shares": {"Si": 0.28, "O": 0.66, "Hf": 0.01, "Li": 0.04, "Sr": 0.01}, "threshold_shift_V": -2.591, "largest_force_left_eV_per_angstrom": 0.071, "dopants": {"Li": {"effective_coordination_number": 3.47, "oxygen_bond_angstrom": 1.979, "share_of_its_oxygens_on_Si": 1.0, "share_of_its_oxygens_on_Hf": 0.0}, "Sr": {"effective_coordination_number": 5.32, "oxygen_bond_angstrom": 2.56, "share_of_its_oxygens_on_Si": 0.76, "share_of_its_oxygens_on_Hf": 0.43}}, "Si_O_Si_bridges": 41, "oxygens_on_one_Si": 14, "O_O_bonds": 0}, "structure_from_the_learned_potentials": {"cell_angstrom": [10.5, 10.5, 28.0], "elements": "Si O Si O Si O Si Si O O O Si O Si O O O Si O O O O Si O Si O O O O Si O O O O O O Si Si Si Si Si O O O O O Si O O O O O O O O O Si O O O Si Si O O O Si O Si O O Si Si O O Hf Hf O O Hf O Hf O O O O Hf Hf O Hf O Hf O O Hf O O O O O Hf O Hf O O O O Hf O O O O Hf O O Hf O O Hf Hf O O Hf O Hf Hf O Hf O O O Hf O O O Hf O O O O O O Hf Hf O Li O Sr O Li Sr O O Li O Sr Li Sr O", "tags": "01010000111111011111110110011001001011101000011110000010000101001101001012122112212112211222111221112121111122121111221112221212122122122212122211111111111111", "positions_angstrom": [[3.743, 9.258, 7.16], [3.764, 4.38, 10.052], [0.996, 9.025, 6.319], [4.47, 1.827, 10.832], [5.669, 6.847, 7.326], [3.729, 0.395, 7.374], [1.188, 6.043, 5.999], [9.689, 3.949, 5.768], [5.618, 4.532, 12.502], [8.217, 5.081, 12.36], [7.688, 0.144, 12.135], [8.703, 0.568, 9.099], [1.647, 7.08, 9.947], [0.939, 5.941, 10.954], [6.398, 7.084, 8.751], [9.28, 4.687, 14.777], [3.048, 8.727, 12.396], [4.939, 3.761, 13.832], [0.351, 4.797, 9.849], [8.451, 9.571, 9.382], [3.915, 2.551, 13.318], [2.214, 2.428, 9.314], [3.985, 4.706, 6.121], [7.217, 2.714, 11.405], [1.164, 10.022, 14.85], [5.349, 4.508, 5.195], [6.988, 3.467, 7.028], [9.225, 1.465, 10.404], [2.405, 0.834, 12.068], [10.188, 5.199, 8.434], [9.614, 4.097, 7.395], [8.799, 7.366, 13.671], [8.946, 6.193, 8.718], [3.477, 3.138, 6.359], [10.235, 6.686, 11.688], [4.702, 2.614, 8.441], [3.942, 1.304, 12.283], [7.003, 4.294, 11.635], [3.685, 2.836, 9.734], [4.295, 1.884, 7.056], [8.379, 1.545, 11.854], [2.595, 9.152, 6.011], [4.532, 5.652, 7.371], [8.241, 4.316, 5.062], [0.747, 9.041, 7.929], [1.882, 5.225, 11.966], [8.727, 6.635, 12.242], [7.878, 7.251, 10.974], [5.531, 8.256, 11.882], [8.18, 1.117, 6.024], [0.695, 7.567, 5.652], [9.844, 1.242, 8.034], [0.072, 10.287, 5.83], [0.232, 5.026, 5.182], [1.4, 9.585, 10.47], [2.716, 5.594, 5.596], [6.854, 4.629, 5.877], [5.634, 1.477, 6.244], [7.288, 1.22, 8.435], [9.217, 2.1, 13.087], [9.772, 1.103, 6.382], [4.634, 8.938, 12.992], [5.046, 8.304, 6.824], [3.22, 8.6, 8.553], [6.908, 4.997, 10.157], [7.582, 6.399, 9.605], [6.85, 6.189, 6.387], [1.699, 8.565, 9.216], [0.929, 5.877, 7.61], [10.278, 2.436, 5.584], [1.862, 9.787, 12.052], [7.044, 1.832, 6.939], [1.957, 8.655, 18.672], [3.07, 3.131, 20.925], [0.202, 1.508, 17.412], [1.821, 6.623, 22.511], [5.924, 4.878, 22.935], [6.972, 4.93, 19.129], [5.631, 8.321, 16.352], [0.675, 4.874, 22.938], [1.822, 3.126, 22.511], [0.287, 0.853, 15.309], [8.319, 3.125, 20.925], [6.836, 3.109, 17.395], [4.365, 1.414, 19.254], [9.733, 8.373, 21.407], [7.071, 3.126, 22.512], [0.713, 9.744, 13.198], [3.121, 2.939, 18.689], [0.677, 8.374, 22.932], [4.484, 8.378, 21.407], [5.598, 10.127, 21.122], [3.969, 4.714, 14.652], [2.646, 5.03, 16.293], [6.796, 5.275, 15.957], [0.677, 1.376, 22.934], [8.318, 6.629, 20.925], [9.675, 1.763, 19.188], [6.821, 9.684, 15.768], [3.399, 10.119, 18.796], [3.118, 4.879, 22.883], [3.122, 6.844, 18.822], [0.347, 6.622, 21.122], [4.169, 6.373, 17.044], [2.049, 1.133, 18.273], [1.632, 6.364, 17.561], [0.258, 8.333, 17.678], [4.373, 8.334, 19.346], [0.349, 3.126, 21.121], [3.068, 10.125, 20.924], [2.691, 10.343, 15.004], [9.734, 4.874, 21.408], [9.492, 4.893, 19.191], [1.678, 3.487, 17.278], [7.76, 3.645, 15.6], [9.565, 8.064, 19.263], [8.368, 1.379, 22.883], [1.82, 10.124, 22.508], [10.039, 6.453, 15.128], [0.485, 8.599, 15.486], [10.157, 10.15, 17.536], [9.734, 1.376, 21.407], [5.926, 1.376, 22.937], [7.07, 6.627, 22.51], [8.369, 3.279, 18.79], [3.119, 8.376, 22.882], [8.268, 6.565, 18.787], [3.118, 1.378, 22.876], [6.632, 7.179, 17.779], [8.365, 4.877, 22.88], [4.484, 4.877, 21.408], [4.205, 3.54, 17.098], [8.369, 8.376, 22.883], [8.318, 10.127, 20.926], [5.694, 4.948, 17.607], [5.598, 3.126, 21.123], [3.069, 6.626, 20.925], [5.927, 8.379, 22.934], [4.442, 9.685, 17.163], [0.345, 10.125, 21.121], [9.394, 6.846, 16.949], [4.486, 1.376, 21.406], [7.072, 10.126, 22.512], [5.598, 6.628, 21.12], [6.172, 2.004, 9.82], [4.798, 0.119, 12.98], [4.79, 0.936, 15.558], [6.167, 2.924, 14.51], [2.115, 4.364, 9.106], [8.641, 9.99, 14.276], [9.261, 2.888, 16.866], [3.994, 4.912, 19.237], [0.697, 1.522, 9.575], [1.269, 5.502, 14.94], [0.659, 3.3, 13.718], [7.2, 9.169, 10.99], [4.068, 6.277, 11.402], [4.799, 8.318, 14.47]]}, "structure_after_r2SCAN": {"cell_angstrom": [10.5, 10.5, 28.0], "elements": "Si O Si O Si O Si Si O O O Si O Si O O O Si O O O O Si O Si O O O O Si O O O O O O Si Si Si Si Si O O O O O Si O O O O O O O O O Si O O O Si Si O O O Si O Si O O Si Si O O Hf Hf O O Hf O Hf O O O O Hf Hf O Hf O Hf O O Hf O O O O O Hf O Hf O O O O Hf O O O O Hf O O Hf O O Hf Hf O O Hf O Hf Hf O Hf O O O Hf O O O Hf O O O O O O Hf Hf O Li O Sr O Li Sr O O Li O Sr Li Sr O", "tags": "01010000111111011111110110011001001011101000011110000010000101001101001012122112212112211222111221112121111122121111221112221212122122122212122211111111111111", "positions_angstrom": [[3.743, 9.258, 7.16], [3.828, 4.693, 9.832], [0.996, 9.025, 6.319], [4.453, 2.224, 10.833], [5.669, 6.847, 7.326], [3.729, 0.395, 7.374], [1.188, 6.043, 5.999], [9.689, 3.949, 5.768], [5.481, 4.609, 12.214], [7.98, 5.217, 12.474], [7.831, 0.299, 12.191], [8.726, 0.652, 9.152], [1.548, 7.139, 9.969], [0.928, 5.922, 10.953], [6.398, 7.084, 8.751], [9.541, 5.039, 14.546], [3.145, 8.956, 12.212], [4.953, 3.984, 13.658], [0.352, 4.802, 9.836], [8.528, 9.658, 9.481], [3.875, 2.739, 13.34], [2.206, 2.756, 9.219], [3.985, 4.706, 6.121], [7.194, 2.79, 11.366], [1.367, 10.319, 14.594], [5.349, 4.508, 5.195], [6.988, 3.467, 7.028], [9.245, 1.638, 10.403], [2.44, 1.052, 11.862], [10.188, 5.199, 8.434], [9.614, 4.097, 7.395], [8.825, 7.628, 13.568], [8.946, 6.193, 8.718], [3.477, 3.138, 6.359], [10.207, 6.493, 11.802], [4.702, 2.614, 8.441], [3.932, 1.56, 12.218], [6.949, 4.368, 11.559], [3.685, 3.128, 9.655], [4.295, 1.884, 7.056], [8.409, 1.737, 11.878], [2.595, 9.152, 6.011], [4.532, 5.652, 7.371], [8.241, 4.316, 5.062], [0.747, 9.041, 7.929], [1.959, 5.212, 11.878], [8.674, 6.695, 12.276], [7.931, 7.294, 10.94], [5.592, 8.507, 11.608], [8.18, 1.117, 6.024], [0.695, 7.567, 5.652], [9.844, 1.242, 8.034], [0.072, 10.287, 5.83], [0.232, 5.026, 5.182], [1.429, 9.705, 10.361], [2.716, 5.594, 5.596], [6.854, 4.629, 5.877], [5.634, 1.477, 6.244], [7.288, 1.22, 8.435], [9.152, 2.449, 13.112], [9.772, 1.103, 6.382], [4.749, 9.204, 12.752], [5.046, 8.304, 6.824], [3.22, 8.6, 8.553], [7.021, 5.0, 10.072], [7.605, 6.443, 9.594], [6.85, 6.189, 6.387], [1.693, 8.6, 9.209], [0.929, 5.877, 7.61], [10.278, 2.436, 5.584], [1.941, 9.996, 11.891], [7.044, 1.832, 6.939], [2.167, 9.03, 18.476], [3.325, 3.528, 20.599], [0.424, 1.848, 17.131], [2.077, 7.02, 22.186], [6.18, 5.275, 22.609], [7.225, 5.271, 18.773], [5.74, 8.608, 16.088], [0.93, 5.271, 22.612], [2.077, 3.522, 22.185], [0.562, 1.194, 15.028], [8.575, 3.522, 20.6], [7.092, 3.465, 17.022], [4.6, 1.794, 18.911], [9.988, 8.77, 21.081], [7.327, 3.523, 22.186], [0.781, 9.975, 13.006], [3.368, 3.327, 18.373], [0.932, 8.771, 22.606], [4.739, 8.774, 21.081], [5.854, 10.524, 20.796], [4.089, 5.1, 14.357], [2.84, 5.431, 16.034], [6.988, 5.559, 15.532], [0.932, 1.773, 22.608], [8.574, 7.026, 20.599], [9.928, 2.144, 18.876], [6.882, 10.049, 15.562], [3.596, 10.503, 18.502], [3.373, 5.276, 22.558], [3.387, 7.246, 18.527], [0.603, 7.019, 20.796], [4.399, 6.756, 16.718], [2.301, 1.513, 17.907], [1.869, 6.795, 17.272], [0.505, 8.678, 17.44], [4.643, 8.724, 19.014], [0.605, 3.523, 20.795], [3.323, 10.522, 20.598], [2.904, 10.605, 14.61], [9.99, 5.271, 21.082], [9.741, 5.272, 18.849], [1.888, 3.882, 16.985], [7.976, 3.93, 15.198], [9.762, 8.461, 18.958], [8.624, 1.776, 22.557], [2.076, 10.521, 22.183], [10.274, 6.805, 14.891], [0.708, 8.91, 15.255], [10.373, 10.492, 17.207], [9.99, 1.773, 21.082], [6.181, 1.773, 22.611], [7.325, 7.024, 22.184], [8.622, 3.658, 18.447], [3.374, 8.773, 22.556], [8.494, 6.928, 18.486], [3.373, 1.774, 22.551], [6.852, 7.465, 17.417], [8.621, 5.274, 22.554], [4.739, 5.274, 21.082], [4.43, 3.911, 16.772], [8.624, 8.773, 22.558], [8.573, 10.524, 20.6], [5.96, 5.306, 17.232], [5.853, 3.523, 20.797], [3.324, 7.023, 20.599], [6.182, 8.776, 22.608], [4.488, 9.957, 16.822], [0.601, 10.522, 20.796], [9.63, 7.19, 16.697], [4.741, 1.773, 21.08], [7.327, 10.523, 22.187], [5.853, 7.025, 20.794], [6.113, 2.023, 9.817], [4.9, 0.378, 12.736], [5.004, 1.252, 15.377], [6.245, 3.206, 14.253], [2.204, 4.738, 8.927], [8.837, 10.239, 14.31], [9.5, 3.194, 16.499], [4.243, 5.3, 18.902], [0.641, 1.928, 9.533], [1.504, 5.885, 14.666], [0.816, 3.53, 13.708], [7.336, 9.29, 11.023], [4.047, 6.472, 11.45], [4.965, 8.533, 14.194]]}, "run_times": ["melt and quench of 2 cells with the learned potential PET-MAD, 64 runs (158 atoms): 2,682 to 5,552 s each on 4 vCPUs (AMD EPYC, Intel Xeon).", "r²SCAN relaxation, 128 runs (158 atoms): 75 to 1,528 s each on 16 vCPUs (AMD EPYC, Intel Xeon).", "HSE06 single point, 4 runs (158 atoms): 374 to 922 s each on 16 vCPUs (AMD EPYC, Intel Xeon)."]}